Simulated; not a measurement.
{"formula": "MgRh3Ge7", "space_group": "R-3c", "property": "optical response and colour of a metal", "method": {"name": "r²SCAN", "program": "dft", "known_error": "In our tests on 21 metals, its reflectance near 633 nm missed the measured one by 4 percentage points in the median, but by 19 to 28 in copper, TiN and AuAl₂, and in an earlier test by 38 in VN."}, "notes": ["The spectrum is that of independent particles, without local fields or spin–orbit coupling. The free electrons' damping isn't calculated, but taken as 0.1 eV. The transitions between bands are smeared by 0.1 eV, and their lifetimes, which would smooth peaks and dips, are left out.", "A reflectance is a flat surface's at normal incidence, and the colour is that of its mirror reflection in daylight. They and ε are means over polarisations. The film is free-standing and has that mean ε, and the sunlight is AM1.5G. The sphere is far smaller than the wavelength, and a value for a range is a mean over photon energy.", "The lowest plasmon is taken as the first energy at which ε₁ rises through zero with an ε₂ under 2, or under 5 if that zero is sharp. The strongest peak of energy loss can lie far higher. Over 8 eV ε₁ often grazes zero, so the plasmon can be many eV wide, and another zero could have counted. Its energy hasn't been tested against measurement."], "values": {"unscreened_plasma_energy_of_free_electrons_eV": 2.91, "least_unscreened_plasma_energy_over_polarisations_eV": 2.35, "polarisation_of_plasmon_and_onset": "across c", "lowest_plasmon_eV": 18.18, "interband_onset_eV": null, "reflectance_percent": {"450 nm": 51, "550 nm": 52, "633 nm": 54, "650 nm": 54}, "permittivity_at_633_nm": {"ε1": 6.5, "ε2": 25}, "interband_ε2": {"0.5 eV": 41, "0.75 eV": 29, "1 eV": 35, "1.25 eV": 31, "1.5 eV": 30, "2 eV": 25, "3 eV": 21, "5 eV": 13}, "colour_CIELAB": {"L*": 78, "a*": 1, "b*": 1, "C*": 1}, "sunlight_absorbed_by_an_opaque_piece_percent": 45, "daylight_through_a_10_nm_film_percent": 19, "width_of_hyperbolic_range_eV": 0.0, "absorption_of_a_small_sphere_in_water_um2_per_um3": {"400 to 700 nm": 10, "700 to 1350 nm": 3.9}, "mean_interband_ε2_from_800_to_2500_nm": 32}, "structure": {"cell": {"a": 7.807, "c": 20.629}, "sites": [["Mg", "6b", 0, 0, 0], ["Rh", "18e", 0.3226, 0, 0.25], ["Ge", "6a", 0, 0, 0.25], ["Ge", "36f", 0.0136, 0.2085, 0.1363]], "relaxed_in": "r²SCAN", "starting_structure": "a calculated one from the Alexandria database"}, "ground_state": {"method": "r²SCAN", "program": "dft", "energy_above_hull_meV_per_atom": 88, "magnetic_order": "none"}, "notes_on_the_results": {"notes": ["The free electrons' plasma energy is 2.91 eV (3.2 across c and 2.3 along c). The plasmon is given for light polarised across c, where the crystal conducts best. That polarisation's ε₁ first rises through zero at 0.57 eV, but with an ε₂ of 31 that is too damped to count as a plasmon. The lowest zero that is sharp, or has little loss, is the plasmon at 18.18 eV.", "For light polarised across c, the ε₂ of the transitions between bands is already over 1 at 0.3 eV, the lowest energy that is looked at, so no onset is given. A clear window, in which it stays under 1 just above the plasmon, is looked for only where the plasmon lies under 5 eV.", "The absorption of a small sphere of it in water has no strong, clear peak between 0.5 and 5 eV, but rises to 42 μm² per μm³ by 5 eV. The sphere's plasmon needs ε₁ near −3.5 and a small ε₂.", "From 3.11 eV to 3.99 eV, ε₁ is negative for one polarisation and positive for another, and that is the widest of several such stretches. But to count as hyperbolic it has to be larger in size than ε₂ in both, and no such range is 0.05 eV wide. Within that stretch it comes nearest at 3.60 eV, where ε is 1.2 + 17i across c and −2.3 + 18i along c."]}, "run_times": {"this_property": ["r²SCAN single point with independent-particle optics (22 atoms, 6×6×6 k-mesh, 298 bands, k·p interpolation between the k-points): 1.8 min on 16 vCPUs (Intel Xeon)."]}}